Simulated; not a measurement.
{"formula": "MgZn7O8", "space_group": "Cm", "property": "orbital make-up of the electronic states", "method": {"name": "r²SCAN, with Löwdin's projections of the states", "program": "our DFT code", "known_error": "In our tests on 61 crystals, our DFT code and VASP agreed within 0.05 eV on a centre and 1 point on a share nine times in ten, but another choice of orbitals often changes a share by 10 to 60% of itself, and typically moves a centre by 0.1 eV, or by 0.3 for an early metal's d and 0.7 for a metal's p."}, "notes": ["Our DFT code projects the states on free atoms' orbitals, made orthogonal by Löwdin's method, and our own script averages over energy, so counts and shares are approximate.", "A shell's centre is the mean energy of the middle 80% of its filled states, over all its element's atoms, and its marks are the means around their 10% and 90% points. Its count includes its share of the bonds, so a formally empty shell has one too.", "What a shell has below the lowest energy that is counted, as in the 2s bands of N, O and F, is left out, so its count can be short.", "In our tests against measurement (in arXiv:1505.05245 and arXiv:2007.11150), r²SCAN put the d states of Zn and Cd 1.6 to 3.2 eV too high.", "Energies are from the valence-band top, and states are counted down to −12 eV, or −17 for Zn 3d. A shell may have gaps between its marks, so its centre is a mean and needn't be a level. Weight in a distant band can pull a mark far out, and the centre too.", "The shares of the highest filled and the lowest empty state are means over any states that are degenerate with them. Those within 0.3 eV can differ, since a flatter band nearby can outweigh that state.", "The remaining notes are on the crystal's structure and ground state.", "The gap of an oxide of Zn, Cd, In or tetravalent Sn in r²SCAN is often half the real one."], "caution": "Some of these results are doubtful; see the notes after them.", "values": {"filled_shells": {"Zn 3d": {"electrons_per_atom": 9.9, "centre_eV": -4.51, "lower_mark_eV": -5.6, "upper_mark_eV": -2.2}, "O 2p": {"electrons_per_atom": 5.4, "centre_eV": -2.93, "lower_mark_eV": -5.7, "upper_mark_eV": -0.7}}, "shares_within_0.3_eV_of_the_valence_band_top_percent": {"O 2p": 75, "Zn 3d": 24, "the rest": 2}, "shares_within_0.3_eV_of_the_conduction_band_bottom_percent": {"O 2p": 8, "Zn 3d": 1, "the rest": 92}, "shares_of_the_highest_filled_state_percent": {"O 2p": 75, "Zn 3d": 24, "the rest": 1}, "shares_of_the_lowest_empty_state_percent": {"O 2p": 1, "the rest": 99}}, "structure": {"cell": {"a": 10.398, "b": 6.478, "c": 7.649, "beta": 132.82}, "sites": [["Mg", "2a", 0, 0, 0], ["Zn", "2a", 0.0854, 0, 0.6678], ["Zn", "2a", 0.5023, 0, 0.0019], ["Zn", "2a", 0.5832, 0, 0.6656], ["Zn", "4b", 0.2499, 0.2514, 0.4994], ["Zn", "4b", 0.3349, 0.2482, 0.167], ["O", "2a", 0.1894, 0, 0.9999], ["O", "2a", 0.2754, 0, 0.6672], ["O", "2a", 0.6926, 0, 0.0006], ["O", "2a", 0.775, 0, 0.6682], ["O", "4b", 0.0245, 0.2493, 0.166], ["O", "4b", 0.441, 0.2505, 0.5001]], "relaxed_in": "r²SCAN", "starting_structure": "an ordered model of a disordered alloy, made by putting other elements into a structure from the Materials Project or the Crystallography Open Database and relaxing it with the learned potential PET-OMat"}, "ground_state": {"method": "r²SCAN", "program": "our DFT code", "energy_above_hull_meV_per_atom": 12, "magnetic_order": "none"}, "notes_on_the_results": {"notes": ["The rest of the states lies in shells that aren't named, such as most elements' outer s, or in no orbital, as between the atoms. At the conduction-band bottom it is so large that the named shells are a poor description. Most metals' empty p shells aren't projected on, so their neighbours' counts and shares take in part of that weight."]}, "run_times": {"this_property": ["Our DFT code, r²SCAN single point with density of states (16 atoms, 5×5×5 k-mesh, 11×11×11 k-mesh for the density of states): 51 s on 16 vCPUs (AMD EPYC)."]}}